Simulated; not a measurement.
{"formula": "YSeCl", "space_group": "Pmmn", "property": "electric field gradients and quadrupole couplings", "method": {"name": "r²SCAN+rVV10", "program": "dft", "known_error": "In our tests on 74 crystals, 83 quadrupole couplings of various elements lay typically 10% from the measured ones, and within 25% four times in five, though small ones can be far off."}, "notes": ["The gradients are for atoms at rest. Vzz is the tensor's principal value of largest size. A coupling is the size of eQVzz/h, for the isotope's tabulated quadrupole moment Q (Stone, IAEA, INDC(NDS)-0833, 2021).", "The remaining notes are on the crystal's structure and ground state.", "The gap in r²SCAN+rVV10 is typically 20 to 30% too narrow, by our tests."], "caution": "The crystal's structure or ground state is in some doubt; see the notes after the results.", "structure": {"origin_choice": 2, "cell": {"a": 4.042, "b": 5.61, "c": 7.55}, "sites": [["Y", "2a", 0.25, 0.25, 0.1571], ["Se", "2b", 0.25, 0.75, 0.1121], ["Cl", "2b", 0.25, 0.75, 0.6137]], "relaxed_in": "r²SCAN+rVV10", "starting_structure": "a calculated one, made by putting other elements into a structure from the Materials Project or the Crystallography Open Database and relaxing it with the learned potential PET-OMat"}, "values": {"sites": {"Y": {"Vzz_1e21_V_per_m2": -2.39, "asymmetry": 0.18}, "Se": {"Vzz_1e21_V_per_m2": 2.35, "asymmetry": 0.52}, "Cl": {"Vzz_1e21_V_per_m2": -3.85, "asymmetry": 0.66, "Vzz_axis": "along b", "isotope": "35Cl", "quadrupole_coupling_size_MHz": 7.61, "highest_NQR_line_MHz": 4.07}}}, "ground_state": {"method": "r²SCAN+rVV10", "program": "dft", "energy_above_hull_meV_per_atom": 11, "magnetic_order": "none"}, "notes_on_the_results": {"notes": ["By Löwdin's projections, Cl's p orbital along the axis of Vzz holds 1.87 electrons, and the two across it 1.80 each on average. These counts move charge from anions to cations, so they compare only between sites with like neighbours, and to about 0.03 electron. In our tests an imbalance of under 0.2 electron followed the gradient poorly.", "The remaining notes are on the crystal's structure and ground state.", "Learned potentials relaxed some other structures of this formula and put them higher, and DFT didn't calculate them, so one may still be lower."]}, "run_times": {"this_property": ["r²SCAN+rVV10 single point with electric field gradients (6 atoms, 210 k-points): 14 s on 4 vCPUs (Intel Xeon).", "r²SCAN+rVV10 single point (6 atoms, 210 k-points): 11 s on 4 vCPUs (AMD EPYC).", "Together these used 1.7 vCPU-minutes."]}}